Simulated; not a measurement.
{"material": "amorphous Al₈₅W₁₅ oxide", "family": "optical oxide films and glasses", "design": {"base": "Al", "second": "W", "second_percent": 15, "third": null, "third_percent": 0, "fourth": null, "fourth_percent": 0}, "nominal_atomic_percent": {"Al": 31.19, "O": 63.3, "W": 5.5}, "method": "One cell of this glass, which learned potentials quenched from the melt and DFT then relaxed. One cell's values scatter about the glass's. Springs kept the hot anions from pairing. So fast a quench leaves more disorder than a real glass has, and the composition may really crystallise or unmix. VASP then calculated the cells in r²SCAN+rVV10 at one k-point, without spin. A cell counts as relaxed if no force is over 0.15 eV/Å. A learned potential proposes how the ions follow a strain or a field, and directions in which it slides are pinned. That can leave one cell's modulus a fifth too high. The moduli are Voigt's averages, an upper bound. Neighbours are counted within 1.32 times the cation's usual distance to its three nearest anions, and their means are over the cations. The mean bond length averages each kind of bond's median. The formation energy is from the elements' crystals and molecules, whose runs had their own cutoff and k-meshes, with no correction. The electrons' responses are plain r²SCAN's. The spectrum is of independent electrons on a finer mesh, with the empty bands raised by HSE06's shift. Tauc's line is fitted where α is 30,000 to 200,000 per cm, and no gap is given where it ends well below the cells' lowest transitions. The index is at 633 nm, from ε∞ in a finite field, with that spectrum's dispersion.", "check_against_measurements": {"summary": "Against measurements on dense films and bulk glasses of oxides and oxynitrides, this method's mean error, and its root-mean-square error in a change, were: density 1% low and 5% (45 cases); Young's modulus 18% low and 21% (29 cases); index 1% high and 3% (34 cases); dielectric constant κ 3% low and 37% (76 cases); Tauc gap 13% low and 23% (31 cases, and 1 with no value). Over amorphous materials of all sorts, they were 1% high and 2% for 50 bond lengths, and 1% high and 13% for 53 coordination numbers. No formation energy or thermal conductivity was compared.", "properties": {"density": {"bar": "met", "least_change_taken_as_resolved": "12%"}, "Young's modulus": {"bar": "missed, with an error in a change of 21% (23% among films), against a bar of 11% and 64% for predicting no change", "least_change_taken_as_resolved": "26%"}, "refractive index": {"bar": "missed, with an error in a change of 4.1% among films, against a bar of 3.5% and 19% for predicting no change", "least_change_taken_as_resolved": "7%"}, "dielectric constant κ": {"bar": "missed, with an error in a change of 37% (45% among films), against a bar of 15% and 90% for predicting no change", "least_change_taken_as_resolved": "57%"}, "Tauc gap": {"bar": "missed, with an error in a change of 23%, against a bar of 9% and 39% for predicting no change", "least_change_taken_as_resolved": "26%"}, "mean bond length": {"bar": "missed, with an error in a change of 2.7% among films, against a bar of 2% and 22% for predicting no change", "least_change_taken_as_resolved": "4%"}, "mean coordination number": {"bar": "missed, with an error in a change of 13% (15% among films), against a bar of 10% and 69% for predicting no change", "least_change_taken_as_resolved": "17%"}}}, "atoms_in_the_cell": {"Al": 32, "O": 66, "W": 6}, "density_g_per_cm3": 4.235, "youngs_modulus_gpa": 153.262, "mean_coordination": 4.789, "mean_bond_length_angstrom": 1.816, "formation_energy_ev_per_atom": -2.995, "static_dielectric_constant": 8.881, "refractive_index": 1.786, "tauc_gap_ev": 3.989, "bulk_modulus_gpa": 114.879, "shear_modulus_gpa": 59.978, "electronic_dielectric_constant": 3.093, "hse06_gap_between_levels_at_gamma_ev": 3.878, "failures": [], "structure_from_the_learned_potential": {"cubic_cell_side_angstrom": 10.598, "positions_angstrom": {"Al": [[6.119, 0.689, 6.089], [5.573, 0.874, 9.023], [1.978, 8.392, 6.695], [6.078, 8.366, 10.127], [0.693, 0.074, 7.786], [2.416, 5.699, 4.115], [8.447, 4.533, 4.628], [9.828, 6.386, 2.21], [8.766, 2.047, 6.741], [6.86, 4.905, 6.745], [3.532, 1.673, 4.437], [1.175, 5.002, 1.111], [6.879, 7.85, 2.457], [2.425, 8.493, 3.989], [7.153, 0.053, 1.495], [0.137, 2.973, 9.241], [9.757, 9.509, 2.836], [2.759, 1.718, 9.536], [1.389, 0.627, 2.489], [10.182, 7.151, 4.803], [4.336, 2.112, 1.592], [3.083, 4.348, 9.945], [4.204, 9.886, 1.666], [9.623, 1.27, 1.119], [7.975, 6.433, 10.484], [0.061, 3.592, 2.945], [4.849, 9.286, 4.79], [0.553, 0.325, 5.055], [2.414, 7.235, 1.212], [8.533, 1.542, 3.902], [3.299, 9.276, 9.45], [5.129, 6.497, 8.651]], "O": [[5.355, 3.731, 1.352], [6.952, 4.303, 8.431], [6.238, 8.115, 4.248], [9.883, 6.398, 6.523], [6.939, 4.071, 3.715], [8.157, 3.767, 6.207], [3.929, 5.235, 8.57], [10.087, 4.67, 1.653], [1.373, 7.251, 5.097], [7.971, 8.261, 10.072], [7.938, 8.501, 7.57], [6.326, 9.947, 9.328], [10.433, 1.277, 6.546], [8.759, 8.238, 5.227], [8.088, 0.606, 7.855], [5.803, 8.8, 1.231], [3.445, 2.762, 0.17], [10.562, 10.393, 1.508], [1.083, 1.416, 9.051], [5.898, 6.254, 2.358], [9.691, 5.63, 3.986], [3.005, 0.708, 1.735], [7.618, 1.351, 5.401], [9.119, 2.91, 8.316], [5.247, 4.246, 6.352], [3.051, 8.792, 0.576], [10.137, 9.749, 8.798], [7.82, 4.612, 0.224], [6.493, 2.092, 10.001], [2.178, 9.551, 8.172], [1.805, 1.364, 4.215], [1.51, 7.058, 7.942], [7.934, 9.384, 2.504], [8.222, 6.85, 1.606], [2.922, 5.618, 0.607], [1.248, 9.725, 3.586], [3.378, 8.612, 5.599], [9.467, 2.576, 10.53], [6.075, 9.451, 6.2], [5.514, 1.509, 7.457], [4.532, 8.1, 9.085], [8.337, 0.171, 0.063], [1.572, 4.557, 3.017], [9.432, 6.148, 9.32], [6.251, 6.561, 9.994], [4.822, 0.516, 4.866], [9.426, 3.063, 4.082], [4.128, 5.199, 4.012], [0.792, 9.644, 6.254], [3.907, 0.386, 9.552], [0.704, 6.748, 1.059], [5.464, 0.657, 1.491], [4.267, 2.71, 3.258], [9.683, 0.231, 4.073], [6.109, 6.611, 7.197], [10.148, 7.858, 3.159], [1.257, 4.042, 10.199], [3.948, 9.248, 3.262], [0.402, 2.108, 2.045], [7.484, 6.009, 5.421], [0.526, 4.279, 7.858], [2.988, 3.088, 8.418], [2.621, 7.08, 2.945], [3.29, 2.471, 5.992], [8.127, 1.42, 2.201], [2.494, 5.045, 5.935]], "W": [[3.575, 3.973, 6.861], [7.196, 7.86, 5.987], [7.789, 3.287, 9.672], [5.44, 4.627, 2.898], [0.067, 5.98, 8.017], [8.362, 9.799, 8.992]]}}, "structure_relaxed_by_dft": {"cubic_cell_side_angstrom": 10.582, "positions_angstrom": {"Al": [[6.101, 0.7, 6.078], [5.56, 0.881, 9.01], [1.968, 8.373, 6.689], [6.075, 8.354, 10.107], [0.693, 0.076, 7.771], [2.42, 5.676, 4.114], [8.436, 4.52, 4.616], [9.819, 6.375, 2.211], [8.753, 2.054, 6.744], [6.85, 4.898, 6.729], [3.515, 1.672, 4.422], [1.175, 4.992, 1.106], [6.867, 7.837, 2.454], [2.421, 8.479, 3.989], [7.142, 0.054, 1.495], [0.133, 2.976, 9.207], [9.744, 9.49, 2.832], [2.744, 1.707, 9.539], [1.384, 0.624, 2.48], [10.171, 7.134, 4.805], [4.329, 2.111, 1.588], [3.075, 4.337, 9.925], [4.201, 9.87, 1.666], [9.602, 1.268, 1.111], [7.976, 6.421, 10.473], [0.067, 3.576, 2.937], [4.84, 9.272, 4.788], [0.546, 0.326, 5.049], [2.412, 7.223, 1.214], [8.515, 1.54, 3.902], [3.291, 9.264, 9.436], [5.118, 6.487, 8.633]], "O": [[5.348, 3.714, 1.328], [6.938, 4.315, 8.418], [6.224, 8.099, 4.245], [9.872, 6.365, 6.511], [6.944, 4.047, 3.697], [8.13, 3.746, 6.188], [3.909, 5.234, 8.546], [10.072, 4.659, 1.652], [1.37, 7.253, 5.11], [7.966, 8.249, 10.064], [7.93, 8.493, 7.567], [6.317, 9.936, 9.311], [10.414, 1.276, 6.541], [8.748, 8.216, 5.213], [8.074, 0.642, 7.868], [5.797, 8.791, 1.229], [3.394, 2.76, 0.202], [10.547, 10.373, 1.502], [1.076, 1.415, 9.035], [5.903, 6.245, 2.343], [9.676, 5.62, 3.978], [3.007, 0.7, 1.75], [7.602, 1.344, 5.397], [9.111, 2.96, 8.294], [5.236, 4.255, 6.329], [3.05, 8.779, 0.577], [10.122, 9.741, 8.79], [7.793, 4.61, 0.254], [6.471, 2.096, 9.981], [2.175, 9.544, 8.155], [1.785, 1.374, 4.207], [1.504, 7.053, 7.949], [7.92, 9.368, 2.506], [8.216, 6.844, 1.61], [2.92, 5.612, 0.6], [1.248, 9.715, 3.584], [3.378, 8.599, 5.602], [9.447, 2.567, 10.501], [6.074, 9.45, 6.19], [5.487, 1.517, 7.443], [4.529, 8.094, 9.068], [8.33, 0.171, 0.074], [1.573, 4.543, 3.009], [9.421, 6.099, 9.313], [6.254, 6.551, 9.962], [4.806, 0.518, 4.857], [9.422, 3.052, 4.08], [4.129, 5.198, 3.984], [0.781, 9.625, 6.244], [3.904, 0.384, 9.552], [0.703, 6.739, 1.064], [5.459, 0.66, 1.491], [4.271, 2.711, 3.256], [9.663, 0.227, 4.066], [6.087, 6.615, 7.168], [10.142, 7.846, 3.163], [1.238, 4.066, 10.159], [3.948, 9.221, 3.259], [0.404, 2.103, 2.025], [7.486, 5.994, 5.41], [0.576, 4.249, 7.811], [3.018, 3.066, 8.425], [2.606, 7.064, 2.949], [3.271, 2.453, 5.984], [8.114, 1.419, 2.203], [2.494, 5.048, 5.919]], "W": [[3.569, 3.96, 6.851], [7.182, 7.849, 5.978], [7.775, 3.295, 9.668], [5.441, 4.611, 2.88], [0.082, 5.943, 8.009], [8.348, 9.791, 8.986]]}}, "run_times": ["melt and quench on the learned potential PET-MAD-S 1.6 (with VASP's single points, to correct its pressure), 6 runs (100 to 104 atoms): 6,875 to 7,283 s each on 4 vCPUs (AMD EPYC).", "r²SCAN+rVV10 relaxation in VASP, 6 runs (100 to 104 atoms): 207 to 759 s each on 16 vCPUs (AMD EPYC, Intel Xeon).", "r²SCAN response to a field in VASP, 4 runs (100 to 104 atoms): 870 to 2,086 s each on 16 vCPUs (AMD EPYC, Intel Xeon).", "r²SCAN+rVV10 force constants in VASP, 4 runs (100 to 104 atoms): 592 to 766 s each on 16 vCPUs (AMD EPYC).", "r²SCAN+rVV10 elastic constants in VASP, 6 runs (100 to 104 atoms): 664 to 1,507 s each on 16 vCPUs (AMD EPYC, Intel Xeon).", "HSE06 levels in VASP, 4 runs (100 to 104 atoms): 101 to 152 s each on 16 vCPUs (AMD EPYC, Intel Xeon).", "r²SCAN optical spectrum in VASP, 4 runs (100 to 104 atoms): 447 to 815 s each on 16 vCPUs (AMD EPYC)."]}